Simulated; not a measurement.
{"formula": "Ta4Mn3Co", "space_group": "Pmmm", "property": "orbital make-up of the electronic states", "method": {"name": "r²SCAN, with Löwdin's projections of the states", "program": "our DFT code", "known_error": "In our tests on 61 crystals, our DFT code and VASP agreed within 0.05 eV on a centre and 1 point on a share nine times in ten, but another choice of orbitals often changes a share by 10 to 60% of itself, and typically moves a centre by 0.1 eV, or by 0.3 for an early metal's d and 0.7 for a metal's p."}, "notes": ["Our DFT code projects the states on free atoms' orbitals, made orthogonal by Löwdin's method, and our own script averages over energy, so counts and shares are approximate.", "A shell's centre is the mean energy of the middle 80% of its filled states, over all its element's atoms, and its marks are the means around their 10% and 90% points. Its count includes its share of the bonds, so a formally empty shell has one too.", "Energies are from the Fermi level, and states are counted down to −12 eV, or −17 for Ta 5d. A shell may have gaps between its marks, so its centre is a mean and needn't be a level. Weight in a distant band can pull a mark far out, and the centre too.", "Densities of states are of both spins, and are converged to about 5%, except beside narrow peaks and in dips. Those at the Fermi level are averaged over about 0.1 eV, so beside a steep edge they take in its tail.", "The rest of the states lies in shells that aren't named, such as most elements' outer s, or in no orbital, as between the atoms. Most metals' empty p shells aren't projected on, so their neighbours' counts and shares take in part of that weight.", "These states are calculated without spin–orbit coupling, which would split Ta 5d.", "The remaining notes are on the crystal's structure and ground state.", "r²SCAN puts the magnetic metals Cr, Fe and Co too low in energy beside many of their compounds, so one that has been made can seem unstable, most of all where that element is among its competing phases.", "r²SCAN can give a metal moments that are too large, or that the real one lacks, and can choose the wrong order."], "values": {"filled_shells": {"Ta 5d": {"electrons_per_atom": 4.0, "centre_eV": -2.86, "lower_mark_eV": -4.8, "upper_mark_eV": -1.1}, "Mn 3d": {"electrons_per_atom": 6.0, "centre_eV": -1.96, "lower_mark_eV": -3.8, "upper_mark_eV": -0.9}, "Co 3d": {"electrons_per_atom": 7.7, "centre_eV": -2.87, "lower_mark_eV": -4.6, "upper_mark_eV": -1.3}}, "states_at_the_fermi_level_per_eV_per_atom": 0.29, "mean_states_per_eV_per_atom_in_ranges_from_the_fermi_level": {"−1.5 to 0 eV": 0.95, "−0.3 to 0 eV": 0.33, "0 to 0.3 eV": 0.27, "0 to 1.5 eV": 1.02}, "shares_at_the_fermi_level_percent": {"Ta 5d": 37, "Mn 3d": 31, "Co 3d": 8, "the rest": 24}, "states_at_the_fermi_level_per_eV_per_atom_of_its_element": {"Ta 5d": 0.22, "Mn 3d": 0.24, "Co 3d": 0.18}}, "structure": {"cell": {"a": 3.05, "b": 4.32, "c": 8.626}, "sites": [["Ta", "1a", 0, 0, 0], ["Ta", "1c", 0, 0, 0.5], ["Ta", "2r", 0, 0.5, 0.2479], ["Mn", "1f", 0.5, 0.5, 0], ["Mn", "2s", 0.5, 0, 0.2505], ["Co", "1h", 0.5, 0.5, 0.5]], "relaxed_in": "r²SCAN", "starting_structure": "a calculated one from the Alexandria database"}, "ground_state": {"method": "r²SCAN", "program": "our DFT code", "energy_above_hull_meV_per_atom": 19, "magnetic_order": "ferromagnetic"}, "notes_on_the_results": {"notes": ["Within 1.5 eV of the Fermi level the density of states, per eV and atom and averaged over about 0.1 eV, is highest (2.48) at +1.20 eV. Within 1.5 eV of the Fermi level it is lowest (0.27) at +0.15 eV."]}, "run_times": {"this_property": ["Our DFT code, r²SCAN single point with density of states (8 atoms, 384 k-points, 2,520-point k-mesh for the density of states, spin-polarised): 54 s on 16 vCPUs (AMD EPYC)."]}}